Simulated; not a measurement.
{"formula": "AgCrTiS4", "space_group": "P2/m", "property": "effective masses", "method": {"name": "r²SCAN without spin–orbit coupling or phonons, as the bare bands' conductivity masses, averaged over each edge's carriers at 300 K", "program": "The DFT code and BoltzTraP2 26.3.1", "known_error": "We have no test on magnets, whose masses depend strongly on the functional."}, "notes": ["A carrier's mass is the harmonic mean over directions.", "The distance to the next band is the least at one k-point, among the states within 0.1 eV of the edge.", "The moments are held in their order, which a real crystal may have lost at 300 K. Another order, even of nearly the same energy, can halve or double a heavy mass.", "The remaining notes are on the crystal's structure and ground state.", "r²SCAN can choose the wrong magnetic order, or give one to a crystal that really has none."], "caution": "Some of these results are doubtful; see the notes after them.", "structure": {"cell": {"a": 5.983, "b": 3.485, "c": 12.71, "beta": 90.47}, "sites": [["Ag", "1a", 0, 0, 0], ["Ag", "1h", 0.5, 0.5, 0.5], ["Cr", "2m", 0.013, 0, 0.7478], ["Ti", "2n", 0.4803, 0.5, 0.7528], ["S", "2m", 0.3282, 0, 0.3531], ["S", "2m", 0.3395, 0, 0.8642], ["S", "2n", 0.1575, 0.5, 0.1484], ["S", "2n", 0.1666, 0.5, 0.6387]], "relaxed_in": "r²SCAN", "starting_structure": "a calculated one from the Materials Project"}, "values": {"electron_mass_mₑ": 0.63, "electron_masses_by_direction_mₑ": {"along b": 0.26, "along [10−1]": 1.1, "at 24° from the normal to the bc plane": 27}, "electron_density_of_states_mass_mₑ": 1.8, "effective_density_of_conduction_states_at_300_K_per_cm3": 6.2e+19, "distance_to_the_next_conduction_band_of_its_spin_eV": 0.0, "hole_mass_mₑ": 0.66, "hole_masses_by_direction_mₑ": {"at 21° from [10−1]": 0.3, "along b": 1.4, "at 19° from [101]": 1.9}, "hole_density_of_states_mass_mₑ": 1.2, "effective_density_of_valence_states_at_300_K_per_cm3": 3.1e+19, "distance_to_the_next_valence_band_of_its_spin_eV": 0.0}, "ground_state": {"method": "r²SCAN", "program": "dft", "energy_above_hull_meV_per_atom": 14, "magnetic_order": "antiferromagnetic"}, "notes_on_the_results": {"notes": ["HSE06 puts a band edge in another valley, so the masses may differ from these.", "The gap of these bands, 0.46 eV, is well under HSE06's, 1.00, but HSE06 can overstate the gaps of such compounds, so either may be the nearer.", "The real crystal may be a metal, without these band edges.", "The magnetic cell is twice as large as the crystal's primitive cell. That folds the bands, so the next band can be the same one, brought from another wavevector.", "The remaining notes are on the crystal's structure and ground state.", "Another structure of this formula, one from the Materials Project in space group I2_12_12_1, lies 10 meV per atom below the crystal.", "Without a U, the gap in r²SCAN of a compound with moments on an open d shell can be several times too narrow."]}, "run_times": {"this_property": ["r²SCAN single point with band energies, 8 runs (28 atoms, 84 k-points, spin-polarised): from 40 s (bands at 35 k-points) to 3.3 min (bands at 209 k-points) on 16 vCPUs, summing to 16 min.", "BoltzTraP2, band interpolation and Boltzmann transport (28 atoms, 22 bands, 722 irreducible k-points): 21 s on 4 vCPUs (Intel Xeon).", "Together these used 4.2 vCPU-hours."]}}